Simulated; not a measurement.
{"step": "Al(N(CH3)2)(Cp)* → Al(Cp)* + N(CH3)2*", "abbreviations": {"Cp": "cyclopentadienyl, C5H5"}, "face": "CoAl(110)", "about": "Part of a network of reactions for the thermal atomic layer deposition of CoAl on itself. The slab was cut from the crystal at rev-vdW-DF2's lattice (a = 2.839 Å), and is 6.2 Å thick, with its lowest 50% of atoms held and Al and Co outermost. It's the face that NiAl and RhAl have lowest in rev-vdW-DF2, and its surface energy is 5% above that of CoAl's own lowest, (210), at the middle of the film's range of chemical potentials. In rev-vdW-DF2's tests of this slab with Cl, CO and an adatom, a finer k-mesh than the energies' moved an energy of adsorption by up to 0.02 eV (0.8%), a wider cell (where the site was the same) by 0.006 eV (0.3%), and more held layers by 0.04 eV (1.9%), where the percentages are of those energies' mean size. The clean slab has no moment in rev-vdW-DF2, but r²SCAN+rVV10 has a magnetic state that is 41 meV an atom lower, which isn't used.", "method": "Plane-wave PAW DFT in our DFT code. rev-vdW-DF2 made the structures and vibrations, from starts that learned potentials proposed, and r²SCAN+rVV10, optB88-vdW and RPBE are single points on those structures. optB88-vdW is close kin to rev-vdW-DF2, so their agreement shows little, and RPBE has no dispersion, so it binds large fragments too weakly. A star marks what is adsorbed. Each fragment is alone in its cell on a clean face, where a film that grows is crowded and rough. Energies are electronic, with no zero-point energy unless they say so. The slab is Al32Co32, with its lowest 32 atoms held, in a cell of 0.91 nm² by 25 Å, with a dipole correction. Its k-mesh is 2×2 shifted for structures and 3×3 shifted for energies, which are extrapolated from a Gaussian smearing of 0.2 eV. Each energy had a search for lower electronic states. rev-vdW-DF2's also tested for a magnet, and the other methods have spin only where it found one. Wavenumbers are with the slab held still, so by the reduced mass the stretch of a bond to one of its atoms is too low, by up to about half where that atom is much the lighter. Reactants and products are each at their lowest found, and apart, from runs that aren't among those timed here. Atoms count as bonded within 1.22 times the sum of their covalent radii plus 0.1 Å, and hollows of different stacking aren't told apart.", "search": "The learned potential PET-MAD began 18 scans and 40 guesses with the bonds half made, and refined the lowest, which it also tried at 24 other places. Another learned potential climbed from 32 copies of the lowest tops. DFT tried 3 of the lowest paths, and a lower one may exist. Moves between sites and conformers are taken to be faster than the step. One calculator jumped between all these structures, which is the likely cause of any warning on its trajectory's energy.", "known_errors": ["Against 15 barriers of small molecules on Ru, Rh, Ir and NiAl, derived from measurements (three are those of functionals that match molecular beams, one of them RPBE), the mean absolute error was 0.41 eV (46% of the mean size) in rev-vdW-DF2, 0.50 (55%) in r²SCAN+rVV10, 0.35 (39%) in optB88-vdW and 0.16 (18%) in RPBE. On average rev-vdW-DF2 put the 7 from the gas 0.56 eV (77%) too low, the 5 splittings on the surface 0.29 eV (31%) too low and the 3 recombinations 0.28 eV (22%) too high. In rev-vdW-DF2, 29 differences between them of over 0.2 eV (0.87 on average) were 58% off, and 86% had the right sign. So rev-vdW-DF2 missed our pass mark (0.2 eV and 25%, with differences under 50% off and 85% right in sign). RPBE met it. Trends between faces are barely tested. No measured case had a halogen, a precursor or a large ligand, or was on Mo or a silicide.", "In all 26 whole reactions that were checked against tabulated enthalpies (of metal halides, carbonyls and RuO₄), all four methods put the way from the gaseous precursor to the film too far uphill, by a mean 1.6 to 1.9 eV a molecule (47% to 57% of the mean size). Their spread doesn't show this error, and how it's shared among the steps is unknown.", "A random 162 steps were searched again on PET-MAD alone, about three times as hard and from another seed. In rev-vdW-DF2 its top was over 0.1 eV lower (about 14% of a typical barrier) in 24, and that much higher in 11. Only 10 of the lower ones were converged saddles that lead to the products, and those were at most 0.5 eV lower.", "As a test of the program alone, VASP made r²SCAN+rVV10 single points on the same structures for 1099 steps of smaller fragments without spin. Its barriers differed from our DFT code's by a mean 0.004 eV (0.6% of their mean size), and by at most 0.03."], "outcome": "The top is a saddle that was converged on DFT's forces, with a negative curvature along its mode. DFT relaxations from its two sides gave the structures before and after it. Those could stop at 0.05 eV/Å, so either may be a shelf and no true minimum.", "top_above_the_reactants_eV": {"rev-vdW-DF2": 1.17, "r²SCAN+rVV10": 1.41, "optB88-vdW": 0.96, "RPBE": 0.94, "range": "0.47 eV, 42% of their mean size (0.45 eV without RPBE)"}, "reaction_energy_eV": {"rev-vdW-DF2": 0.34, "r²SCAN+rVV10": 0.4, "optB88-vdW": 0.22, "RPBE": 0.01, "range": "0.39 eV, 161% of their mean size (0.18 eV without RPBE)", "signs": "too near zero to tell"}, "rates": {"about": "By transition-state theory, at kT/h over the highest in free energy of the top and the two sides, with no tunnelling, diffusion or count of equivalent paths. Where two fragments meet, a constant is per site, and is to be multiplied by both coverages. The adsorbate's atoms vibrate harmonically on a rigid slab, with imaginary modes and those under 50 cm⁻¹ raised to that, which understates the entropy of what is loosely bound.", "°C": [200, 300, 400], "forward": {"rev-vdW-DF2_zero_point_change_to_the_top_eV": 0.03, "rev-vdW-DF2_prefactor_over_the_top_at_300_°C_per_s": "2.3e+13", "log10_rate_constant_per_s": {"rev-vdW-DF2": [0.6, 2.9, 4.5], "r²SCAN+rVV10": [-2.0, 0.8, 2.7], "optB88-vdW": [2.8, 4.7, 6.0], "RPBE": [3.1, 4.9, 6.2], "range": [5.1, 4.1, 3.5], "range_without_RPBE": [4.8, 3.9, 3.3]}}, "backward": {"rev-vdW-DF2_zero_point_change_to_the_top_eV": -0.02, "rev-vdW-DF2_prefactor_over_the_top_at_300_°C_per_s": "5.7e+12", "log10_rate_constant_per_s": {"rev-vdW-DF2": [4.2, 5.7, 6.8], "r²SCAN+rVV10": [2.2, 4.1, 5.4], "optB88-vdW": [5.0, 6.4, 7.4], "RPBE": [3.1, 4.8, 6.0], "range": [2.8, 2.3, 2.0], "range_without_RPBE": [2.8, 2.3, 2.0]}}}, "in_rev-vdW-DF2": {"apart": {"Al(N(CH3)2)(Cp)*": "Al to 2 Al and 2 Co; C to 1 Co (×2); C to 1 Al and 1 Co (×2); C to 1 Al", "Al(Cp)*": "Al to 2 Al and 2 Co", "N(CH3)2*": "N to 1 Al and 1 Co; H to 1 Co"}, "along_the_path": {"before": {"eV_against_the_top_on_the_structures_mesh": -0.56, "parting_Al1–N6_Å": 1.95, "bonded": "Al to 2 Al and 2 Co; N to 1 Al"}, "top": {"eV_against_the_top_on_the_structures_mesh": 0.0, "parting_Al1–N6_Å": 2.56, "bonded": "Al to 2 Al and 2 Co; N to 1 Al"}, "after": {"eV_against_the_top_on_the_structures_mesh": -0.54, "parting_Al1–N6_Å": 3.5, "bonded": "Al to 2 Al and 2 Co; H to 1 Co; N to 1 Al and 1 Co"}}, "at_the_top": {"bonds_to_the_slab_Å": {"Al1–Co(s)": [2.4, 2.48], "Al1–Al(s)": [2.66, 2.87], "N6–Al(s)": [1.98]}, "own_bonds_Å": {"C2–N6": 1.47, "N6–C7": 1.47, "Al1–C11": 2.41, "Al1–C13": 2.16, "C11–C13": 1.43, "Al1–C15": 2.23, "C13–C15": 1.44, "Al1–C17": 2.52, "C15–C17": 1.42, "C11–C19": 1.42, "C17–C19": 1.41}, "bader_charge_e": 0.08, "bader_charges_e": {"Al1": 1.59, "C2": 0.3, "N6": -1.32, "C7": 0.31, "C11": -0.16, "C13": -0.32, "C15": -0.28, "C17": -0.13, "C19": -0.11}, "work_function_eV": {"clean": 5.0, "with_it": 4.08}, "d_band_centre_of_the_bonded_atoms_when_clean_eV": -0.72, "largest_move_of_a_slab_atom_Å": 0.13, "wavenumbers_cm-1": "172i 46 60 67 90 103 131 143 165 187 192 226 232 259 296 333 442 475 579 597 764 769 797 828 838 854 885 890 994 1004 1013 1052 1058 1059 1096 1113 1117 1186 1244 1336 1343 1373 1389 1395 1417 1422 1425 1426 1447 2797 2866 2880 2917 2926 2955 3113 3125 3134 3141 3150", "structure_Å": "Al1 0.00 0.00 1.85; C2 2.38 -2.44 2.61; H3 3.43 -2.73 2.81; H4 1.92 -3.23 1.97; H5 1.85 -2.46 3.59; N6 2.29 -1.13 1.97; C7 3.03 -0.17 2.80; H8 2.67 -0.20 3.85; H9 2.90 0.86 2.43; H10 4.12 -0.39 2.82; C11 -1.50 -0.60 3.63; H12 -1.95 -1.59 3.63; C13 -0.15 -0.30 3.98; H14 0.57 -1.00 4.41; C15 0.05 1.11 3.78; H16 0.96 1.66 3.99; C17 -1.19 1.65 3.34; H18 -1.35 2.69 3.05; C19 -2.13 0.61 3.25; H20 -3.15 0.71 2.88; Al(s) 1.68 -1.07 0.08; Al(s) -1.72 1.28 -0.06; Co(s) -0.82 -1.04 -0.15; Co(s) 0.76 1.22 -0.16"}}, "doubts": ["Some of these results are doubtful; see the notes after them."], "notes_on_the_results": {"doubts": ["Al(N(CH3)2)(Cp)* has a ring that lies on the slab, and holds its Al by only one carbon, so it's well on the way to splitting."]}, "run_times": ["a search for a fragment's poses with the learned potential PET-MAD (84 atoms): 1,397 s on 16 vCPUs (AMD EPYC).", "a search for a step's saddles with the learned potential PET-MAD (84 atoms): 1,459 s on 16 vCPUs (AMD EPYC).", "rev-vdW-DF2 search for a saddle and its ends in our DFT code, with the learned potential PET-MAD choosing the steps, 2 runs (84 atoms): 481 to 652 s each on 16 vCPUs (AMD EPYC).", "rev-vdW-DF2 relaxation of a slab in our DFT code (64 atoms): 17 s on 16 vCPUs (AMD EPYC).", "rev-vdW-DF2 single point on a slab in our DFT code, with a search for lower electronic states, 3 runs (64 to 84 atoms): 11 to 416 s each on 16 vCPUs (AMD EPYC, Intel Xeon).", "r²SCAN+rVV10 single point on a slab in our DFT code, with a search for lower electronic states, 2 runs (64 to 84 atoms): 66 to 150 s each on 16 vCPUs (AMD EPYC).", "optB88-vdW single point on a slab in our DFT code, with a search for lower electronic states, 2 runs (64 to 84 atoms): 23 to 69 s each on 16 vCPUs (AMD EPYC).", "RPBE single point on a slab in our DFT code, with a search for lower electronic states, 2 runs (64 to 84 atoms): 18 to 36 s each on 16 vCPUs (AMD EPYC).", "searches for saddles and their ends with a learned potential, and not DFT (84 atoms): 21 s on one shared H100.", "rev-vdW-DF2 force constants of an adsorbate by finite differences in our DFT code, 4 runs (84 atoms): 463 to 504 s each on 16 vCPUs (AMD EPYC)."]}